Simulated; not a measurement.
{"formula": "Ca2FePtO6", "space_group": "C2/m", "property": "band gap", "method": {"name": "HSE06, without phonons or spin–orbit coupling", "program": "dft", "known_error": "In our tests on 44 magnetic insulators of 3d metals, HSE06 missed the measured gap, mostly an edge of absorption, by 0.7 eV on average, and was usually too wide."}, "notes": ["Whether the gap is direct is judged in the zone of the magnetic cell, which is twice as large as the crystal's primitive cell and folds its bands.", "HSE06 with spin–orbit coupling isn't set up here for magnets.", "Spin–orbit coupling, which is left out, may change this gap.", "The remaining notes are on the crystal's structure and ground state.", "r²SCAN+U can choose the wrong magnetic order, or give one to a crystal that really has none."], "caution": "Some of these results are doubtful; see the notes after them.", "structure": {"cell": {"a": 9.426, "b": 5.439, "c": 5.498, "beta": 125.54}, "sites": [["Ca", "4i", 0.2496, 0, 0.7335], ["Fe", "2a", 0, 0, 0], ["Pt", "2d", 0, 0.5, 0.5], ["O", "4i", 0.2511, 0, 0.1535], ["O", "8j", 0.0549, 0.2495, 0.3053]], "relaxed_in": "r²SCAN+U (U = 2.5 eV on Fe)", "starting_structure": "a calculated one from the Alexandria database"}, "values": {"band_gap_eV": 0.38, "gap_type": "indirect", "least_direct_gap_eV": 0.59, "band_gap_with_spin_orbit_eV": null, "sizes_of_the_largest_moments_within_atomic_spheres_μB": {"Fe": 3.96, "Pt": 0.34, "O": 0.23}}, "ground_state": {"method": "r²SCAN+U", "program": "dft", "energy_above_hull_meV_per_atom": 46, "band_gap_eV": 0.0, "band_gap_with_spin_orbit_eV": 0.0, "magnetic_order": "antiferromagnetic"}, "notes_on_the_results": {"notes": ["HSE06 can hold up moments and open a false gap in a compound of a 4d or 5d metal that is really a metal, as many ruthenates and molybdates are.", "The remaining notes are on the crystal's structure and ground state.", "The crystal's relaxation began in space group R-3 with 10 atoms in the primitive cell, and didn't keep that symmetry.", "Another structure of this formula, one from Alexandria in space group P2_1/c, lies 25 meV per atom below the crystal.", "The crystal comes out as a metal with its U, which suits insulators: a U favours moments, and an order of charges or orbitals that would open a gap can be missed."]}, "run_times": {"this_property": ["HSE06 single point with band energies, 5 runs (20 atoms, 75 k-points, spin-polarised): from 2.6 min (bands at 7 k-points) to 3.5 min (bands at 16 k-points) on 16 vCPUs (AMD EPYC), summing to 16 min.", "PBEsol+U single point, 2 runs (20 atoms, 12 k-points, spin-polarised): 9 to 10 s each on 4 vCPUs (AMD EPYC).", "PBEsol+U search for the lowest filling of the orbitals (20 atoms, 12 k-points, spin-polarised, light settings): 10 s on 4 vCPUs (AMD EPYC).", "Together these used 4.2 vCPU-hours."]}}